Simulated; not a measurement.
{"formula": "K2Ga3", "space_group": "I4/mmm", "property": "band gap under pressure", "method": {"name": "r²SCAN, from cells of slightly less and more volume with the shape and atoms relaxed, at 0 K", "program": "dft", "known_error": "In our tests of r²SCAN on nine mostly stiff crystals without moments, the gap's dE/d ln V was on average 1.0 eV from the measured one and its dE/dP 7 meV per GPa, though a soft crystal's error per GPa can be many times that."}, "caution": "Some of these results are doubtful; see the notes after them.", "structure": {"cell": {"a": 6.1, "c": 14.677}, "sites": [["K", "4d", 0, 0.5, 0.25], ["K", "4e", 0, 0, 0.3907], ["Ga", "4e", 0, 0, 0.1387], ["Ga", "8i", 0.2943, 0, 0]], "relaxed_in": "r²SCAN", "starting_structure": "a calculated one from the Materials Project"}, "values": {"gap_slope_with_pressure_meV_per_GPa": 13.2, "gap_slope_with_log_volume_eV": -0.33, "least_direct_gap_slope_with_log_volume_eV": -0.81, "hydrostatic_bulk_modulus_GPa": 25.2}, "ground_state": {"method": "r²SCAN", "program": "dft", "energy_above_hull_meV_per_atom": 0, "band_gap_eV": 0.54, "magnetic_order": "none"}, "notes_on_the_results": {"notes": ["With 2% less and more volume (steps of 0.02 in ln V), and the shape and atoms relaxed, the pressure changes by +0.53 and −0.48 GPa, which is a bulk modulus of 25.2 GPa. Each 1% of volume changes a by 0.23% and c by 0.55%.", "The r²SCAN gap changes by +6 meV when squeezed and by −7 meV when stretched, so dE/d ln V is −0.33 eV and dE/dP is 13.2 meV per GPa.", "The least direct gap changes by +16 meV when squeezed and by −17 meV when stretched, so its dE/d ln V is −0.81 eV and its dE/dP is 32.4 meV per GPa.", "A slope of under 1 eV in the volume is within the method's error, so even its sign is unsure.", "The remaining notes are on the crystal's structure and ground state.", "At its size, the gap in r²SCAN is typically 20 to 40% too narrow, by our tests, and can be under half the real one."]}, "run_times": {"this_property": ["r²SCAN relaxation in a fixed cell, 5 runs (10 atoms, 147 k-points): from 7 s to 14 s (both of those: 3 steps) on 16 vCPUs (AMD EPYC), summing to 46 s.", "r²SCAN single point with band energies, 3 runs (10 atoms, 75 k-points, bands at 34 k-points): 14 to 15 s each on 4 vCPUs (AMD EPYC), summing to 43 s.", "Together these used 15 vCPU-minutes."]}}